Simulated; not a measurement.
{"film": "amorphous SiBCN with 8% H", "guest": "Bi", "charge": "0", "method": "Plane-wave PAW DFT in our DFT code, at Γ, in fixed periodic cells with one added atom of the guest. Many starts were proposed by a learned potential, and r²SCAN found every structure here, with a cutoff of 330 eV, coarse grids and a held total spin. Energies are single points at those structures, with a free spin and the program's search for lower electronic states, in r²SCAN, r²SCAN+rVV10 and PBEsol at 570 eV, and in HSE06 and DD-PBE0 at 510 eV. (The cutoffs are smooth, and the program's warnings quote their upper ends, 10% higher.) Another method may prefer another site, spin or path than r²SCAN's. DD-PBE0 is PBE0 with 1/ε∞ of exact exchange, here 0.27. A full shell with a wide gap was tested for a magnetic state only in r²SCAN. There is no spin–orbit coupling, and no thermal or zero-point term. A cell's highest filled and lowest empty Kohn–Sham levels are given where they lie at the guest, shifted for its images, which can put them outside the gap.", "cells": "The film is modelled by 5 periodic cells, with no surface, which were chosen from 12 for a low energy and a wide gap. Each was built from chosen groups, with no dangling bond, by Wooten, Winer and Weaire's bond switching on our own rough springs, at a chosen 2.3 g/cm³, so its chemistry is assumed, and a deposited film has more defects. The learned potential PET-MAD-S 1.6 then relaxed each, with or without a brief anneal, and kept whichever of 20 or more local disturbances lowered it, and r²SCAN+rVV10 relaxed it to zero stress. This record uses 3 of them. Once relaxed, the first has a threefold Si, a twofold B and two threefold C, and the second a twofold N.", "check_against_measurements": "This film and charge haven't been checked. In the method's main check, which it missed, singly charged ions' barriers in SiO₂ and As₂Se₃ were about a quarter too low. Six looser comparisons were from 56% too low to 31% too high, and four disputed or doubtful measurements were missed by factors of 2 to 9.", "known_errors": "Cells' barriers scatter by a median 21% of their mean. A missed chain leaves a barrier too high, and a missed site too low. Searched twice as hard from another seed, 11 barriers under 2.8 eV moved by a mean of 7% (37% at worst). Higher ones are usually too high: 11 moved by a mean of 12% (39% at worst), mostly downwards. The RPA, at r²SCAN's structures, differed from 113 full shells' barriers by a mean of 4%, and VASP's r²SCAN from 14 barriers by 1%. In cells four times as large, 9 barriers at charge +1 moved by a mean of 1.4%, and 3 other saddles weren't found again. Real films have rarer and deeper traps, and other defects, than a few small cells do.", "film_alone": {"atoms_in_a_cell": {"Si": 28, "B": 24, "N": 54, "C": 8, "H": 10}, "density_g_per_cm3": 2.4, "r²SCAN_permittivity_at_Γ_as_a_median_of_three_cells": {"static": 6.78, "optical": 3.76}, "gap_at_Γ_eV": {"r²SCAN": 2.57, "r²SCAN+rVV10": 2.55, "PBEsol": 2.1, "HSE06": 3.32, "DD-PBE0": 4.23}, "flaws_summed_over_these_cells": {"Si with 3 bonds": 1, "Si with 5 bonds": 1, "B with 2 bonds": 1, "N with 4 bonds": 4, "C with 3 bonds": 2, "N with 2 bonds": 1, "B with 4 bonds": 2}}, "definitions": "A cell's barrier is the highest top on the lowest chain of hops found that takes the guest from its lowest site to a site at least 10 Å away, and counts from the lowest site. The search, in r²SCAN, pulled the guest from the low sites in many directions, ran elastic bands between some of them, converged the saddles that mattered, and relaxed to both sides of each. The other methods were run only at the first site and r²SCAN's one or two highest tops, so they can miss their own highest. It's that atom's own barrier, with no field and no other defect. The charge is the whole cell's, and the barrier has no correction for its images. The film's strain energy is that of its atoms as they stand, with the guest taken away, over the untouched film. Its lasting change compares the last site with the first, each emptied and relaxed. Two of the film's atoms count as bonded up to 0.33 Å over their covalent radii's sum, unless both are Si, Ge, B or P and they share two or more N, O or C neighbours. A bond is listed as broken or made only if their distance also changes by over 0.5 Å, and a metal's contacts with metals, Si or Ge aren't listed.", "this_charge's_mean_energy_over_the_stablest_at_mid-gap_eV": {"r²SCAN": 0.0, "HSE06": 0.0}, "methods_spread_percent_of_r²SCAN's": 7, "methods_agree_on_the_cells'_order": true, "rates": {"about": "log₁₀ of the rate a second of such a move, from each method's mean barrier, with an assumed prefactor of 10¹³ a second, no field, and the film and the charge unchanged. An error of 0.2 eV is 1.5 powers of ten at 400 °C.", "100 °C": {"r²SCAN": -19.7, "r²SCAN+rVV10": -19.8, "PBEsol": -17.8, "HSE06": -20.0, "DD-PBE0": -20.1, "r²SCAN's_slowest_and_fastest_cells": [-31.6, -11.8]}, "400 °C": {"r²SCAN": -5.1, "r²SCAN+rVV10": -5.2, "PBEsol": -4.1, "HSE06": -5.3, "DD-PBE0": -5.3, "r²SCAN's_slowest_and_fastest_cells": [-11.7, -0.7]}}, "by_cell": {"cell 2": {"search": "4 paths that a learned potential proposed, 491 pulls (165 of them drawing together atoms of the film that had lost a bond) and 10 bands met 168 sites and 40 converged saddles, in 17,732 force calls, of which the last 4,291 gained little or nothing.", "r²SCAN": {"lowest_site": {"film's_bonds_changed": {"broken": {"Si–N": 3, "B–C": 1, "B–N": 2, "N–H": 1}, "made": {"Si–N": 2, "Si–B": 1, "B–N": 3, "N–H": 1}}, "neighbours_Å": "N 2.26, N 2.33", "guest's_Bader_charge_e": 1.11, "cell's_moment_μB": 1.0, "guest's_Hirshfeld_moment_μB": 0.63, "lowest_empty_level": {"over_the_film's_valence_edge_eV": 1.36, "share_on_the_guest": 0.49}, "film's_strain_energy_eV": 0.68}, "highest_top": {"distance_from_the_lowest_site_Å": 9.6, "film's_bonds_changed_since_then": {"broken": {"Si–N": 1, "Si–B": 1, "N–H": 1}, "made": {"Si–N": 2, "B–N": 1, "N–H": 1}}, "neighbours_Å": "N 2.32, H 2.38, Si 2.57", "guest's_Bader_charge_e": 0.45, "cell's_moment_μB": 1.0, "guest's_Hirshfeld_moment_μB": 0.65, "lowest_empty_level": {"over_the_film's_valence_edge_eV": 1.29, "share_on_the_guest": 0.49}, "film's_strain_energy_eV": -0.72}, "hops": [{"top_eV": 0.87, "top_is": "the highest point of a pull or a band, as no saddle converged", "neighbours_at_the_top_Å": "N 2.17, N 2.57, N 2.67", "next_site_eV": 0.57, "neighbours_there_Å": "N 2.34, N 2.49, N 2.53", "guest_moves_Å": 1.1, "film's_largest_move_Å": 1.3, "lesser_sites_passed": 1}, {"top_eV": 1.8, "neighbours_at_the_top_Å": "N 2.45, N 2.57", "next_site_eV": 0.62, "neighbours_there_Å": "N 2.43", "guest_moves_Å": 4.5, "film's_largest_move_Å": 1.3, "lesser_sites_passed": 2}, {"top_eV": 1.78, "neighbours_at_the_top_Å": "N 2.25, Si 2.64", "next_site_eV": 0.71, "neighbours_there_Å": "N 2.25, Si 2.65", "guest_moves_Å": 3.7, "film's_largest_move_Å": 1.5, "lesser_sites_passed": 6}, {"top_eV": 1.14, "neighbours_at_the_top_Å": "N 2.24, Si 2.65", "next_site_eV": 0.43, "neighbours_there_Å": "N 2.24, Si 2.65", "guest_moves_Å": 0.1, "film's_largest_move_Å": 0.9}, {"top_eV": 1.36, "neighbours_at_the_top_Å": "N 2.60, N 2.62, Si 3.02", "next_site_eV": 0.6, "neighbours_there_Å": "N 2.16, Si 2.65", "guest_moves_Å": 2.1, "film's_largest_move_Å": 0.9}, {"neighbours_at_the_top_Å": "N 2.32, H 2.38, Si 2.57", "next_site_eV": 1.79, "neighbours_there_Å": "N 2.40, B 2.67, Si 2.94", "guest_moves_Å": 2.4, "film's_largest_move_Å": 1.4, "lesser_sites_passed": 1}], "film's_bonds_changed_at_the_end": {"broken": {"Si–N": 1, "Si–B": 1, "N–H": 1}, "made": {"Si–N": 2, "B–N": 1, "N–H": 1}}, "lasting_change_in_the_film_eV": -0.09}}, "cell 3": {"search": "12 paths that a learned potential proposed, 712 pulls (167 of them drawing together atoms of the film that had lost a bond) and 14 bands met 191 sites and 74 converged saddles, in 27,451 force calls, of which the last 14,098 gained little or nothing.", "r²SCAN": {"lowest_site": {"film's_bonds_changed": {"broken": {"Si–N": 1, "N–H": 1}, "made": {"Si–H": 1}}, "neighbours_Å": "N 2.21, N 2.38, N 2.68", "guest's_Bader_charge_e": 1.18, "cell's_moment_μB": 1.0, "guest's_Hirshfeld_moment_μB": 0.67, "highest_filled_level": {"over_the_film's_valence_edge_eV": 0.37, "share_on_the_guest": 0.5}, "lowest_empty_level": {"over_the_film's_valence_edge_eV": 1.75, "share_on_the_guest": 0.53}, "film's_strain_energy_eV": 3.56}, "highest_top": {"distance_from_the_lowest_site_Å": 6.0, "film's_bonds_changed_since_then": "none", "neighbours_Å": "N 2.27, N 2.41", "guest's_Bader_charge_e": 1.08, "cell's_moment_μB": 1.0, "guest's_Hirshfeld_moment_μB": 0.7, "lowest_empty_level": {"over_the_film's_valence_edge_eV": 0.81, "share_on_the_guest": 0.48}, "film's_strain_energy_eV": 4.32}, "hops": [{"top_eV": 1.33, "neighbours_at_the_top_Å": "N 2.23, N 2.36", "next_site_eV": 0.87, "neighbours_there_Å": "N 2.25, N 2.35, N 2.52, N 2.79", "guest_moves_Å": 1.3, "film's_largest_move_Å": 2.3}, {"top_eV": 1.58, "neighbours_at_the_top_Å": "N 2.22, N 2.62, B 2.63", "next_site_eV": 1.39, "neighbours_there_Å": "N 2.26, N 2.52, N 2.66, B 2.77", "guest_moves_Å": 2.3, "film's_largest_move_Å": 1.0}, {"top_eV": 3.3, "neighbours_at_the_top_Å": "N 2.27, N 2.41", "next_site_eV": 2.57, "neighbours_there_Å": "N 2.32, N 2.42", "guest_moves_Å": 3.2, "film's_largest_move_Å": 1.8, "lesser_sites_passed": 1}, {"top_eV": 2.99, "neighbours_at_the_top_Å": "N 2.30, N 2.74, B 2.83", "next_site_eV": 0.0, "neighbours_there_Å": "N 2.21, N 2.38, N 2.68", "guest_moves_Å": 5.4, "film's_largest_move_Å": 1.3, "lesser_sites_passed": 3}], "film's_bonds_changed_at_the_end": "none", "lasting_change_in_the_film_eV": 0.0}}}, "doubts": ["Some of these results are doubtful; see the notes after them."], "notes_on_the_results": {"doubts": ["At the lowest site in cell 1, the guest binds to or undoes a flaw of the cell's own (B with 2 bonds, N with 4 bonds, Si with 5 bonds), which may hold some of the charge, and may be rarer in a real film.", "In cell 1 the guest leaves the film damaged, so a lower way probably exists, which may be a collective one.", "In cell 1 a clearly lower chain goes 9.5 Å, so the barrier depends much on the distance that is asked.", "At the lowest site in cell 2, the guest binds to or undoes a flaw of the cell's own (N with 2 bonds), which may hold some of the charge, and may be rarer in a real film.", "At the lowest site in cell 3, the guest binds to or undoes a flaw of the cell's own (N with 4 bonds), which may hold some of the charge, and may be rarer in a real film."]}, "run_times": ["further relaxations at one charge, in r²SCAN at the searches' cutoff, in our DFT code, 3 runs (125 atoms): 117 to 154 s each on one H100.", "a stretch of the search for hops, in r²SCAN at the searches' cutoff, in our DFT code, 10 runs (125 atoms): 568 to 3,291 s each on one H100.", "bands that could complete a lower chain, in r²SCAN at the searches' cutoff, in our DFT code (125 atoms): 82 s on one H100.", "relaxations of the film with the guest taken out, in r²SCAN at the searches' cutoff, in our DFT code, 4 runs (124 atoms): 190 to 418 s each on 4 vCPUs (AMD EPYC 9755).", "single points in r²SCAN, with the search for lower states, in our DFT code, 13 runs (124 to 125 atoms): 108 to 992 s each on 8 vCPUs (AMD EPYC 9755).", "searches for saddles and their ends with a learned potential, and not DFT, 6 runs (125 atoms): 86 to 229 s each on one shared H100.", "saddles from proposed paths, in r²SCAN at the searches' cutoff, in our DFT code, 3 runs (125 atoms): 166 to 659 s each on one H100.", "single points in r²SCAN, then r²SCAN+rVV10, then PBEsol, with the search for lower states, in our DFT code, 7 runs (125 atoms): 200 to 279 s each on 8 vCPUs (AMD EPYC 9755).", "single points in HSE06, then DD-PBE0, with the search for lower states, in our DFT code, 7 runs (125 atoms): 23 to 33 s each on one H100."]}